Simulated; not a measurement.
{"formula": "BaPtO3", "space_group": "C2/m", "property": "band gap", "method": {"name": "HSE06, without phonons or spin–orbit coupling, but for the values that name the coupling", "program": "dft", "known_error": "We have no test on such crystals, and in our tests on nine compounds of Pd, Pt or Ir without moments, none an oxide, fluoride or chloride, HSE06 missed the measured gap by 0.3 eV on average, either way."}, "notes": ["If this gap lies between the filled and the empty d levels of Pt, excitations within that shell can absorb light far below it.", "HSE06's band edges were sought on its k-mesh, at points where the ground state's bands lie at or near their edges, and where its own levels pointed to a narrower gap. So a place that symmetry doesn't fix is usually taken from those bands, and is only rough.", "The change that spin–orbit coupling makes to the gap is from HSE06 made self-consistent with it.", "Coordinates of k are in the reciprocal axes of the conventional cell."], "caution": "The crystal's structure or ground state is in some doubt; see the notes after the results.", "values": {"band_gap_eV": 3.54, "gap_type": "indirect", "valence_top_at": "zone-boundary point k = (0.5, 0.5, 0)", "conduction_bottom_at": "near k = (1, 0.34, −0.5)", "least_direct_gap_eV": 3.76, "least_direct_gap_at": "zone-boundary point k = (0.5, 0.5, 0)", "band_gap_with_spin_orbit_eV": 3.41, "least_direct_gap_with_spin_orbit_eV": 3.62}, "structure": {"cell": {"a": 10.056, "b": 5.668, "c": 5.547, "beta": 103.01}, "sites": [["Ba", "4i", 0.3301, 0, 0.2693], ["Pt", "2a", 0, 0, 0], ["Pt", "2c", 0, 0, 0.5], ["O", "4i", 0.1521, 0, 0.8133], ["O", "8j", 0.0766, 0.227, 0.2836]], "relaxed_in": "r²SCAN", "starting_structure": "a calculated one from the Open Quantum Materials Database"}, "ground_state": {"method": "r²SCAN", "program": "dft", "energy_above_hull_meV_per_atom": 24, "band_gap_eV": 2.22, "band_gap_with_spin_orbit_eV": 2.08, "magnetic_order": "none"}, "notes_on_the_results": {"notes": ["The remaining notes are on the crystal's structure and ground state.", "The crystal lies 24 meV per atom above another structure of this formula, one built by analogy with a form of BaMnO₃, in space group P6_3cm."]}, "run_times": {"this_property": ["HSE06 single point with band energies, 2 runs (10 atoms): 9 s (24 k-points, bands at 2 k-points) and 14 s (4×4×4 k-mesh, bands at 1 k-point) on 16 vCPUs (AMD EPYC).", "HSE06+SOC single point with band energies (10 atoms, 24 k-points, bands at 2 k-points): 48 s on 16 vCPUs (AMD EPYC).", "Together these used 19 vCPU-minutes."]}}